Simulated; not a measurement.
{"formula": "CeRhAs", "space_group": "Pnma", "property": "the elastic constants, and the bulk, shear and Young's moduli", "method": {"name": "small strains, starting from the crystal as relaxed in AM05", "program": "VASP 6.6.1", "run_in": "AM05", "as_run": ["VASP strained the relaxed crystal, in AM05."], "by_quantity": ["bulk modulus: AM05, Hill's mean"], "in_general": "The cell is strained slightly along each independent direction, its atoms are relaxed, and the elastic constants are read from the stresses, in the ground state's own method and magnetic order. The moduli are Hill's means for a dense polycrystal at 0 K. They say how a perfect crystal gives at first, and nothing of when it yields or breaks. Our DFT code, VASP or ABINIT gives the forces and stresses, and our own scripts fit the constants to them. Outside our DFT code they also relax the atoms, and they correct VASP's stress for its cutoff."}, "notes": ["VASP strained the relaxed crystal, in AM05."], "caution": "Some of these results are doubtful; see the notes after them.", "values": {"bulk_modulus_in_GPa": 106, "shear_modulus_in_GPa": 39, "Young's_modulus_in_GPa": 104}, "structure": {"cell": {"a": 7.1, "b": 4.333, "c": 7.356}, "sites": [["Ce", "4c", -0.0086, 0.25, 0.211], ["Rh", "4c", 0.2211, 0.25, 0.577], ["As", "4c", 0.2993, 0.25, 0.9095]], "relaxed_in": "AM05", "starting_structure": "a measured one from the Crystallography Open Database"}, "notes_on_the_results": {"notes": ["Elastic constants in GPa (atoms relaxed under strains of about 2%, x along a and y in the plane of a and b): C₁₁ = 85.5, C₁₂ = 77.2, C₁₃ = 107, C₂₂ = 228, C₂₃ = 149, C₃₃ = 230, C₄₄ = 53.5, C₅₅ = 48.7, C₆₆ = 48.1.", "A polycrystal, by Hill's mean: bulk modulus 106 GPa, shear modulus 38.8 GPa, Young's modulus 104 GPa, Poisson's ratio 0.34. The crystal is so anisotropic that the mean is only a rough guide, since Reuss's and Voigt's bounds put the bulk modulus between 78.3 and 134 GPa.", "A strain moves atoms by up to 0.10 Å, so a constant may depend on the strain's size."]}, "run_times": {"this_calculation": ["The learned potential PET-OMat, finite-difference Hessian to precondition DFT's relaxation, 7 runs (12 atoms): 12 to 20 s each on 4 vCPUs, summing to 2.1 min.", "VASP, AM05 relaxation in a fixed cell for the elastic constants, 7 runs (12 atoms, 832 k-points): from 38 min to 2.4 h (both of those: 3 steps) on 16 vCPUs, summing to 11 h.", "VASP, AM05 single point for the elastic constants (12 atoms, 832 k-points): 36 min on 16 vCPUs (Intel Xeon).", "Together these used 183 vCPU-hours."]}}